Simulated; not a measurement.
{"material": "amorphous SiO₂/largely crystalline HfO₂ with an oxide layer of 50% Dy and 50% V", "family": "dipole layers between amorphous silica and largely crystalline hafnia", "design": {"dopant": "Dy", "codopant": "V", "share": 50}, "added_cations_1e14_per_cm2": {"Dy": 3.63, "V": 3.63}, "method": "Learned potentials made this structure. NEP89 quenched the two films, and PET-MAD relaxed them, and then, with every mass set to 25 u, melted the middle of the stack at 5000 K, held it at 3200 K for 4.5 ps, cooled it to 1400 K in 9 ps and then to 100 K, and relaxed it. r²SCAN in our DFT code at 500 eV (PAW, Γ point, dipole correction) then relaxed it for up to 12 steps, towards 0.12 eV/Å. Atoms tagged 0 stayed where the potentials put them, and those tagged 2 moved as one body. The undoped stacks' and crystalline oxides' values were calculated beforehand in our DFT code, with the same PAW files. A threshold shift is the vacuum step of a blank, which is the same stack with a layer of HfO₂, less this stack's. The learned potential is poor for open 4f shells, so it melted Y in place of Dy, and only the DFT relaxation tells the two apart. There Dy is trivalent, with its 4f electrons held in the core, so their levels are left out of the gap.", "check_against_measurements": "This method missed its check: for six elements, differences between mean shifts were 0.32 V off, where 0.25 was allowed and predicting no change gives 0.44. That supports a large change's direction, and not its size. The other quantities are unchecked. Measured with Dy alone, in other stacks: about −0.25 V from a 1 nm cap, of which an unknown share reached the interface (Van Elshocht et al., Journal of Vacuum Science and Technology B 27, 209, 2009). No measured shift was compared for V.", "limits": "There is no silicon channel, gate metal or fixed charge, and the layer was put at the interface by hand. The potentials have no explicit long-range electrostatics. PET-MAD's energies favour large dipoles more than r²SCAN's do, so it probably exaggerates differences between layers. The slab's free faces can set its gap. The melt's height is fixed by an assumed volume for each oxide, which the added thickness mostly repeats.", "note": "This is one small glass. Its step scatters from glass to glass by 0.6 to 1.2 V, depending on the layer, so only the mean of many is a prediction. A state's shares are as our DFT code divides it among the atoms, and another division would give other shares.", "caution": "Some of these results are doubtful; see the notes after them.", "zero_of_the_shifts": "The blank only adds HfO₂ to HfO₂, which should shift nothing, yet its vacuum step lies 0.26 ± 0.05 V from that of the stack with no layer, for an unknown cause. So the zero of these shifts is unsure by about that much, and those from the blank were mostly more negative than the measured ones.", "threshold_shift_of_all_cells_V": {"mean": -0.297, "standard_error": 0.083, "cells": 126, "mean_from_the_stack_with_no_layer": -0.037}, "r2SCAN": {"vacuum_step_hafnia_less_silica_eV": -1.422, "slab_gap_eV": 1.937, "highest_filled_state_shares": {"Si": 0.03, "O": 0.95, "Hf": 0.01, "Dy": 0.01, "V": 0.0}, "lowest_empty_state_shares": {"Si": 0.0, "O": 0.22, "Hf": 0.01, "Dy": 0.0, "V": 0.76}, "threshold_shift_V": -0.356, "largest_force_left_eV_per_angstrom": 0.299, "dopants": {"Dy": {"effective_coordination_number": 5.68, "oxygen_bond_angstrom": 2.256, "share_of_its_oxygens_on_Si": 0.23, "share_of_its_oxygens_on_Hf": 0.5}, "V": {"effective_coordination_number": 3.89, "oxygen_bond_angstrom": 1.731, "share_of_its_oxygens_on_Si": 0.0, "share_of_its_oxygens_on_Hf": 0.53}}, "Si_O_Si_bridges": 46, "oxygens_on_one_Si": 4, "O_O_bonds": 0}, "structure_from_the_learned_potentials": {"cell_angstrom": [10.5, 10.5, 30.0], "elements": "Si O O Si O O O O O O O O O O Si O O O O Si O Si O Si O O O Si O O Si O Si Si O O O O O Si O O Si Si Si Si Si O O O O O O Si Si O O O Si Si Si Si O O O O O O Si Si O O O O O Hf O O Hf Hf O O O Hf Hf O Hf O Hf O O Hf O O O O O O O O O O Hf Hf O Hf O Hf Hf Hf O O Hf O O O O O O O O Hf O O O O O O Hf O O Hf O Hf Hf O Hf O Hf Hf Hf O O O Dy Dy O O O O O Dy O V O V O O Dy V O O O O O V O O", "tags": "011000001100101101111111010100100110011011101011111001101100001100000110122221121212221222111222221221211121111121112211121121211222111122212122111111111111111111111111", "positions_angstrom": [[5.218, 5.362, 8.206], [0.887, 5.977, 11.91], [10.217, 1.993, 9.314], [4.324, 3.213, 6.318], [1.137, 1.319, 6.133], [6.629, 0.207, 6.336], [0.399, 10.289, 8.288], [4.559, 6.758, 7.648], [2.086, 2.453, 10.585], [2.732, 1.028, 12.826], [2.836, 3.386, 5.676], [2.194, 7.564, 6.863], [0.796, 8.064, 10.151], [7.838, 1.337, 8.453], [1.053, 2.897, 9.42], [9.334, 6.232, 10.243], [4.456, 1.588, 6.446], [9.091, 9.34, 10.108], [5.183, 6.833, 12.117], [9.212, 1.422, 12.478], [5.335, 5.377, 9.849], [4.461, 9.778, 9.591], [3.908, 0.296, 10.698], [5.357, 3.015, 13.522], [0.028, 6.51, 5.715], [8.886, 10.347, 12.695], [10.154, 7.907, 7.868], [10.471, 7.016, 11.121], [5.563, 3.87, 5.441], [4.366, 4.037, 7.74], [1.711, 2.102, 12.13], [4.326, 9.26, 6.495], [7.028, 4.199, 6.143], [9.506, 4.92, 9.324], [9.673, 7.892, 12.21], [3.38, 8.829, 8.859], [7.637, 2.713, 6.352], [5.461, 8.739, 10.303], [5.248, 1.578, 12.695], [1.472, 2.885, 6.412], [3.287, 5.141, 11.488], [7.197, 8.577, 12.097], [5.635, 8.37, 11.859], [0.607, 7.782, 6.545], [2.073, 5.112, 12.549], [0.201, 0.11, 6.666], [8.694, 9.085, 11.723], [5.54, 4.189, 12.366], [6.536, 2.874, 14.622], [4.102, 3.242, 14.551], [4.632, 9.411, 12.751], [1.792, 2.91, 8.004], [9.182, 0.542, 6.355], [4.894, 5.356, 11.429], [8.63, 2.177, 9.61], [9.522, 5.233, 7.765], [8.362, 3.791, 9.55], [0.286, 1.416, 12.067], [10.381, 8.952, 9.101], [7.81, 1.194, 6.851], [5.103, 0.162, 6.888], [3.623, 8.076, 7.434], [0.487, 4.377, 9.747], [8.316, 1.76, 11.134], [5.194, 0.178, 8.495], [0.514, 9.245, 5.831], [6.644, 5.122, 7.438], [0.252, 3.848, 5.939], [9.777, 5.136, 6.177], [4.166, 0.466, 12.284], [1.684, 3.545, 12.947], [8.309, 4.967, 5.456], [0.268, 1.994, 20.377], [5.424, 8.51, 22.734], [5.426, 5.791, 22.549], [1.928, 7.045, 24.131], [1.927, 5.792, 22.549], [1.914, 7.438, 18.929], [8.932, 6.058, 20.461], [5.422, 1.79, 24.123], [8.985, 2.209, 18.605], [3.673, 0.497, 24.487], [3.535, 9.856, 20.884], [7.174, 9.628, 23.02], [0.175, 4.383, 23.037], [1.922, 3.265, 22.741], [3.642, 8.578, 19.294], [7.171, 2.937, 24.557], [8.921, 1.79, 24.125], [8.924, 3.268, 22.744], [4.023, 1.081, 16.614], [3.704, 3.443, 19.145], [5.097, 7.159, 18.442], [7.173, 8.192, 24.553], [1.918, 0.541, 22.536], [8.928, 5.796, 22.556], [8.921, 0.543, 22.536], [1.926, 8.512, 22.733], [0.158, 9.926, 20.696], [0.172, 2.936, 24.559], [5.423, 0.539, 22.535], [8.955, 7.571, 18.998], [3.674, 4.38, 23.03], [1.948, 0.828, 20.391], [0.197, 7.176, 20.729], [5.387, 5.969, 20.466], [3.676, 8.193, 24.552], [1.884, 5.965, 20.452], [5.459, 2.937, 16.417], [0.099, 3.509, 18.84], [0.805, 8.811, 14.462], [3.648, 4.664, 20.894], [5.425, 7.044, 24.132], [7.344, 8.827, 16.939], [7.354, 9.868, 20.788], [3.57, 1.991, 20.568], [7.171, 0.495, 24.492], [3.678, 5.748, 24.504], [3.018, 6.268, 16.455], [2.407, 9.432, 16.326], [8.968, 4.755, 18.93], [3.675, 9.628, 23.016], [7.213, 4.698, 20.889], [3.676, 3.64, 17.117], [7.175, 5.749, 24.51], [7.008, 7.177, 20.498], [8.925, 8.514, 22.742], [2.123, 10.005, 18.758], [7.243, 3.465, 19.096], [5.425, 3.264, 22.738], [0.182, 5.749, 24.513], [1.921, 1.79, 24.124], [0.153, 4.677, 20.85], [8.966, 0.915, 20.326], [7.146, 8.64, 19.147], [3.719, 7.17, 20.701], [0.176, 9.63, 23.018], [0.17, 0.495, 24.493], [8.927, 7.047, 24.138], [0.221, 8.521, 19.19], [7.174, 4.382, 23.035], [5.36, 9.639, 18.929], [3.672, 2.938, 24.553], [0.179, 8.193, 24.552], [5.462, 0.817, 20.333], [2.879, 7.806, 14.833], [0.038, 8.743, 17.073], [1.92, 4.567, 18.967], [5.47, 2.255, 18.563], [7.262, 3.58, 17.062], [9.464, 0.229, 15.801], [8.818, 2.614, 15.834], [5.523, 5.188, 16.165], [4.736, 6.512, 16.739], [0.235, 3.618, 16.741], [2.545, 0.672, 17.171], [4.911, 7.753, 15.618], [7.084, 1.004, 16.598], [2.251, 4.142, 15.659], [8.15, 10.276, 16.907], [8.679, 10.152, 18.652], [2.122, 1.924, 18.458], [9.077, 2.36, 13.74], [1.333, 1.066, 16.023], [5.436, 4.628, 19.029], [0.611, 9.712, 15.826], [2.389, 5.776, 13.986], [7.322, 2.019, 20.553]]}, "structure_after_r2SCAN": {"cell_angstrom": [10.5, 10.5, 30.0], "elements": "Si O O Si O O O O O O O O O O Si O O O O Si O Si O Si O O O Si O O Si O Si Si O O O O O Si O O Si Si Si Si Si O O O O O O Si Si O O O Si Si Si Si O O O O O O Si Si O O O O O Hf O O Hf Hf O O O Hf Hf O Hf O Hf O O Hf O O O O O O O O O O Hf Hf O Hf O Hf Hf Hf O O Hf O O O O O O O O Hf O O O O O O Hf O O Hf O Hf Hf O Hf O Hf Hf Hf O O O Dy Dy O O O O O Dy O V O V O O Dy V O O O O O V O O", "tags": "011000001100101101111111010100100110011011101011111001101100001100000110122221121212221222111222221221211121111121112211121121211222111122212122111111111111111111111111", "positions_angstrom": [[5.218, 5.362, 8.206], [1.026, 6.011, 11.912], [10.223, 1.998, 9.286], [4.324, 3.213, 6.318], [1.137, 1.319, 6.133], [6.629, 0.207, 6.336], [0.399, 10.289, 8.288], [4.559, 6.758, 7.648], [2.126, 2.427, 10.543], [2.785, 1.047, 12.821], [2.836, 3.386, 5.676], [2.194, 7.564, 6.863], [0.841, 8.078, 10.12], [7.838, 1.337, 8.453], [1.066, 2.888, 9.418], [9.41, 6.238, 10.273], [4.456, 1.588, 6.446], [9.112, 9.328, 10.109], [5.126, 6.909, 12.119], [9.297, 1.391, 12.45], [5.391, 5.505, 9.807], [4.462, 9.759, 9.564], [3.738, 0.133, 10.673], [5.434, 2.997, 13.127], [0.028, 6.51, 5.715], [8.875, 10.336, 12.672], [10.154, 7.907, 7.868], [10.578, 7.02, 11.13], [5.563, 3.87, 5.441], [4.366, 4.037, 7.74], [1.753, 2.101, 12.095], [4.326, 9.26, 6.495], [7.028, 4.199, 6.143], [9.536, 4.928, 9.334], [9.81, 7.922, 12.226], [3.38, 8.829, 8.859], [7.637, 2.713, 6.352], [5.547, 8.777, 10.244], [5.25, 1.625, 12.218], [1.472, 2.885, 6.412], [3.378, 5.086, 11.436], [7.304, 8.439, 12.034], [5.744, 8.405, 11.781], [0.607, 7.782, 6.545], [2.187, 5.096, 12.541], [0.201, 0.11, 6.666], [8.776, 9.054, 11.721], [5.796, 4.264, 12.12], [6.654, 2.629, 14.1], [4.141, 3.359, 13.974], [4.785, 9.447, 12.712], [1.792, 2.91, 8.004], [9.182, 0.542, 6.355], [4.954, 5.395, 11.359], [8.644, 2.19, 9.603], [9.522, 5.233, 7.765], [8.379, 3.806, 9.551], [0.362, 1.334, 11.998], [10.381, 8.952, 9.101], [7.81, 1.194, 6.851], [5.103, 0.162, 6.888], [3.623, 8.076, 7.434], [0.51, 4.368, 9.752], [8.378, 1.781, 11.14], [5.194, 0.178, 8.495], [0.514, 9.245, 5.831], [6.644, 5.122, 7.438], [0.252, 3.848, 5.939], [9.777, 5.136, 6.177], [4.156, 0.458, 12.184], [1.657, 3.565, 12.843], [8.309, 4.967, 5.456], [1.367, 1.74, 19.991], [6.55, 8.285, 22.232], [6.551, 5.566, 22.047], [3.053, 6.821, 23.629], [3.052, 5.567, 22.047], [3.02, 7.274, 18.431], [10.029, 5.852, 19.971], [6.548, 1.565, 23.62], [10.148, 1.952, 18.142], [4.798, 0.272, 23.985], [4.643, 9.623, 20.367], [8.299, 9.403, 22.517], [1.3, 4.158, 22.535], [3.047, 3.04, 22.238], [4.771, 8.392, 18.76], [8.296, 2.712, 24.055], [10.046, 1.565, 23.623], [10.049, 3.044, 22.242], [4.975, 0.999, 16.118], [4.835, 3.234, 18.681], [6.35, 7.012, 17.938], [8.298, 7.967, 24.051], [3.043, 0.317, 22.034], [10.053, 5.571, 22.053], [10.046, 0.318, 22.034], [3.051, 8.287, 22.231], [1.272, 9.68, 20.177], [1.297, 2.712, 24.056], [6.548, 0.314, 22.033], [10.043, 7.313, 18.492], [4.799, 4.155, 22.527], [3.066, 0.605, 19.914], [1.304, 6.948, 20.206], [6.522, 5.756, 19.967], [4.801, 7.969, 24.05], [3.023, 5.802, 19.944], [6.574, 2.79, 16.038], [1.252, 3.278, 18.532], [1.868, 8.668, 13.92], [4.773, 4.46, 20.388], [6.55, 6.819, 23.63], [8.406, 8.469, 16.454], [8.478, 9.638, 20.268], [4.675, 1.769, 20.094], [8.296, 0.271, 23.99], [4.803, 5.524, 24.002], [4.253, 6.261, 16.066], [3.473, 9.315, 15.773], [10.074, 4.5, 18.509], [4.8, 9.404, 22.513], [8.32, 4.474, 20.41], [4.841, 3.523, 16.684], [8.3, 5.524, 24.007], [8.135, 6.96, 20.04], [10.05, 8.29, 22.239], [3.255, 9.84, 18.236], [8.375, 3.234, 18.655], [6.55, 3.039, 22.236], [1.308, 5.524, 24.01], [3.046, 1.565, 23.622], [1.314, 4.454, 20.367], [10.072, 0.632, 19.826], [8.219, 8.377, 18.626], [4.859, 6.961, 20.148], [1.301, 9.405, 22.515], [1.295, 0.27, 23.99], [10.052, 6.822, 23.636], [1.291, 8.293, 18.662], [8.299, 4.158, 22.532], [6.479, 9.463, 18.427], [4.797, 2.713, 24.051], [1.304, 7.968, 24.049], [6.579, 0.595, 19.85], [3.918, 7.655, 14.307], [1.139, 8.458, 16.542], [3.046, 4.429, 18.434], [6.572, 2.043, 18.139], [8.418, 3.314, 16.59], [10.501, -0.071, 15.245], [10.116, 2.284, 15.699], [6.677, 5.034, 15.679], [5.979, 6.44, 16.183], [1.293, 3.476, 16.478], [3.531, 0.526, 16.708], [6.07, 7.607, 14.988], [8.205, 0.691, 16.225], [3.146, 4.292, 15.6], [9.232, 9.916, 16.367], [9.814, 9.879, 18.104], [3.171, 1.794, 18.022], [9.307, 2.304, 13.736], [2.175, 0.87, 15.708], [6.593, 4.423, 18.53], [1.672, 9.496, 15.322], [2.69, 5.797, 13.908], [8.461, 1.783, 20.072]]}, "notes_on_the_results": {"known_limit": "Where our DFT code holds a lanthanide's 4f shell in the core, it uses pslibrary's PAW files with an added f projector. That projector was set by agreement with VASP, so a repeat in VASP isn't wholly independent. "}, "run_times": ["melt and quench of 2 cells with the learned potential PET-MAD, 64 runs (168 atoms): 2,543 to 5,725 s each on 4 vCPUs (AMD EPYC, Intel Xeon).", "r²SCAN relaxation in our DFT code, 128 runs (168 atoms): 115 to 1,198 s each on 16 vCPUs (AMD EPYC, Intel Xeon).", "HSE06 single point in our DFT code, 4 runs (168 atoms): 693 to 1,513 s each on 16 vCPUs (AMD EPYC, Intel Xeon)."]}